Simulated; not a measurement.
{"formula": "Sb2Te2S", "space_group": "R-3m", "property": "point defect", "of": {"defect": "interstitial H"}, "method": {"name": "HSE06 supercell at one k-point, with the atoms held where r²SCAN+rVV10 left them after a search in PBEsol, and corrected for its size", "program": "VASP 6.6.1, with our DFT code for the band gap and the permittivities, and pydefect 0.10.1 for the correction", "known_error": "Hydrogen's levels were 0.09 eV from measured ones on average in eight semiconductors."}, "notes": ["Charges from +1 to −1 were calculated, in a supercell of 50 atoms whose images lie 11.0 Å apart. There, at one mean-value k-point, away from Γ, VASP relaxed twelve defect structures with PBEsol, and then, with r²SCAN+rVV10, the best at each charge that the defect held. A relaxation stops, often at its first step in the second functional, once it is predicted to gain under 4 meV more in the first or 8 meV in the second, and that gain is counted. One that runs out of steps may have up to 50 meV left. The size correction (after Kumagai and Oba) uses a static permittivity of 17 to 156 by axis, from our DFT code's perturbation theory with r²SCAN. That functional gives this crystal a direct gap of only 0.30 eV, so the permittivity is a rough one, from a coarse k-mesh that avoids the points of high symmetry.", "Only its likeliest places were calculated, so a lower one may have been missed. Only the nearest neighbours are listed, so longer bonds may be left out.", "A shallow level's depth isn't the hybrid's own, since the model takes its mass and permittivity from the study in r²SCAN.", "The remaining notes are on the crystal's structure and ground state.", "Without spin–orbit coupling, a narrow gap in r²SCAN+rVV10 of a compound of Sb, Te, Hg or Tl can be too wide as well as too narrow.", "With spin–orbit coupling a gap in r²SCAN+rVV10 is usually too narrow, so it needn't be nearer the real one than the gap without."], "caution": "Some of these results are doubtful; see the notes after them.", "structure": {"cell": {"a": 4.156, "c": 30.055}, "sites": [["Sb", "6c", 0, 0, 0.3887], ["Te", "6c", 0, 0, 0.2199], ["S", "3a", 0, 0, 0]], "relaxed_in": "r²SCAN+rVV10", "starting_structure": "a calculated one from the Alexandria database"}, "values": {"host_band_gap_eV": 0.46, "stable_charges": [1, 0], "transition_levels": [{"charges": "+1/0", "above_valence_band_eV": 0.46, "below_conduction_band_eV": 0.0, "kind": "shallow donor"}]}, "ground_state": {"method": "r²SCAN+rVV10", "program": "our DFT code", "energy_above_hull_meV_per_atom": 2, "magnetic_order": "none"}, "notes_on_the_results": {"notes": ["VASP then ran HSE06 on three of the defect's structures and on the perfect cell, with the atoms held. Those are the states that were stable in r²SCAN or might become so, and the hybrid hasn't tested any other charge. The valence-band top is the perfect cell's highest level, moved by r²SCAN's step from its k-point to the true top, and the gap of 0.5 eV is HSE06's by our DFT code. Spin–orbit coupling is left out, and may narrow that gap by up to a few tenths of an eV.", "As the Fermi level rises through the gap, the defect's charge goes from +1 to 0. (+1/0) is shallow: no deeper state of its electron was found, and a hydrogen-like model with a calculated band mass of 0.14 free-electron masses binds it by under 0.01 eV. No negative state was found to be stable in the gap (though the crossing (+1/−1) lies only 0.13 eV inside the conduction band).", "Counting from the valence-band top, the study from r²SCAN+rVV10's energies, in the same gap, has (+1/0) shallow, under 0.01 eV from the conduction-band bottom by a hydrogen-like model.", "At a charge of +1, it has 1 S at 1.41 Å.", "In HSE06 some of the charge is in a band at a charge of 0, so that state is left out.", "These further numbers aren't settled. A state at a charge of 0 isn't counted, since some of the charge is in a band. If it is counted, then by HSE06's own states, at +1, 0 and −1, (+1/0) lies 0.32 eV inside the conduction band. The energy of so spread an electron depends on the cell. At its one k-point, the perfect crystal's lowest empty level lies 0.45 eV above the conduction-band bottom, and the electron gains up to 0.09 eV by exchange with itself."]}, "run_times": {"this_property": ["Our DFT code, r²SCAN single point, 2 runs (5 atoms): 6 s (100 k-points) and 8 s (338 k-points) on 4 vCPUs (AMD EPYC).", "Our DFT code, r²SCAN single point with band energies, 4 runs (5 atoms): from 4 s (121 k-points, bands at 4 k-points) to 7 s (169 k-points, bands at 88 k-points) on 4 vCPUs (AMD EPYC), summing to 23 s.", "Our DFT code, HSE06 single point with band energies (5 atoms, 100 k-points, bands at 4 k-points): 38 s on 16 vCPUs (AMD EPYC).", "Our DFT code, r²SCAN DFPT permittivity and Born charges with their ground state (5 atoms, 64 k-points): 3.6 min on 4 vCPUs (AMD EPYC).", "Our DFT code, r²SCAN DFPT Γ-point phonons with their ground state (5 atoms, 64 k-points): 7.0 min on 4 vCPUs (AMD EPYC).", "pydefect, finite-size charge corrections, 14 runs: 3 s each on 4 vCPUs (AMD EPYC), summing to 42 s.", "Its runs, timed or not, include those on the perfect crystal, and the semilocal search for the defect's structures."]}}